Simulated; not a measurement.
{"film": "amorphous Sc₂O₃", "guest": "Cu", "charge": "0", "method": "Plane-wave PAW DFT in our DFT code, at Γ, in fixed periodic cells with one added atom of the guest. Many starts were proposed by a learned potential, and r²SCAN found every structure here, with a cutoff of 330 eV, coarse grids and a held total spin. Energies are single points at those structures, with a free spin and the program's search for lower electronic states, in r²SCAN, r²SCAN+rVV10 and PBEsol at 570 eV, and in HSE06 and DD-PBE0 at 510 eV. (The cutoffs are smooth, and the program's warnings quote their upper ends, 10% higher.) Another method may prefer another site, spin or path than r²SCAN's. DD-PBE0 is PBE0 with 1/ε∞ of exact exchange, here 0.23. A full shell with a wide gap was tested for a magnetic state only in r²SCAN. There is no spin–orbit coupling, and no thermal or zero-point term. A cell's highest filled and lowest empty Kohn–Sham levels are given where they lie at the guest, shifted for its images, which can put them outside the gap.", "cells": "The film is modelled by 6 periodic cells, with no surface, which were chosen from 11 for a low energy and a wide gap. First the learned potential PET-MAD-S 1.6 quenched them from the melt at a median rate of about 300 K/ps, with springs to keep hot anions from pairing. r²SCAN, in an earlier build of our DFT code, then aged each by keeping whichever of over 100 local disturbances lowered it, and r²SCAN+rVV10 relaxed it to zero stress. This record uses 2 of them.", "check_against_measurements": "This film and charge haven't been checked. In the method's main check, which it missed, singly charged ions' barriers in SiO₂ and As₂Se₃ were about a quarter too low. Six looser comparisons were from 56% too low to 31% too high, and four disputed or doubtful measurements were missed by factors of 2 to 9.", "known_errors": "Cells' barriers scatter by a median 21% of their mean. A missed chain leaves a barrier too high, and a missed site too low. Searched twice as hard from another seed, 11 barriers under 2.8 eV moved by a mean of 7% (37% at worst). Higher ones are usually too high: 11 moved by a mean of 12% (39% at worst), mostly downwards. The RPA, at r²SCAN's structures, differed from 113 full shells' barriers by a mean of 4%, and VASP's r²SCAN from 14 barriers by 1%. In cells four times as large, 9 barriers at charge +1 moved by a mean of 1.4%, and 3 other saddles weren't found again. Real films have rarer and deeper traps, and other defects, than a few small cells do.", "film_alone": {"atoms_in_a_cell": {"O": 63, "Sc": 42}, "density_g_per_cm3": 3.88, "r²SCAN_permittivity_at_Γ_as_a_median_of_three_cells": {"static": 20.17, "optical": 4.29}, "gap_at_Γ_eV": {"r²SCAN": 4.35, "r²SCAN+rVV10": 4.34, "PBEsol": 3.83, "HSE06": 5.58, "DD-PBE0": 6.14}}, "definitions": "A cell's barrier is the highest top on the lowest chain of hops found that takes the guest from its lowest site to a site at least 10 Å away, and counts from the lowest site. The search, in r²SCAN, pulled the guest from the low sites in many directions, ran elastic bands between some of them, converged the saddles that mattered, and relaxed to both sides of each. The other methods were run only at the first site and r²SCAN's one or two highest tops, so they can miss their own highest. It's that atom's own barrier, with no field and no other defect. The charge is the whole cell's, and the barrier has no correction for its images. The film's strain energy is that of its atoms as they stand, with the guest taken away, over the untouched film. Its lasting change compares the last site with the first, each emptied and relaxed. Two of the film's atoms count as bonded up to 0.33 Å over their covalent radii's sum, unless both are Si, Ge, B or P and they share two or more N, O or C neighbours. A bond is listed as broken or made only if their distance also changes by over 0.5 Å, and a metal's contacts with metals, Si or Ge aren't listed.", "this_charge's_mean_energy_over_the_stablest_at_mid-gap_eV": {"r²SCAN": 1.6, "HSE06": 1.78}, "mean_barrier_eV": {"r²SCAN": 1.33, "r²SCAN+rVV10": 1.33, "PBEsol": 1.27, "HSE06": 1.3, "DD-PBE0": 1.3}, "methods_spread_percent_of_r²SCAN's": 5, "methods_agree_on_the_cells'_order": true, "rates": {"about": "log₁₀ of the rate a second of such a move, from each method's mean barrier, with an assumed prefactor of 10¹³ a second, no field, and the film and the charge unchanged. An error of 0.2 eV is 1.5 powers of ten at 400 °C.", "100 °C": {"r²SCAN": -5.0, "r²SCAN+rVV10": -5.0, "PBEsol": -4.2, "HSE06": -4.6, "DD-PBE0": -4.6, "r²SCAN's_slowest_and_fastest_cells": [-5.2, -4.7]}, "400 °C": {"r²SCAN": 3.0, "r²SCAN+rVV10": 3.0, "PBEsol": 3.5, "HSE06": 3.3, "DD-PBE0": 3.3, "r²SCAN's_slowest_and_fastest_cells": [2.9, 3.2]}}, "by_cell": {"cell 1": {"search": "260 pulls and 10 bands met 73 sites and 18 converged saddles, in 7,664 force calls, of which the last 3,625 gained little or nothing.", "barrier_eV": {"r²SCAN": 1.31, "r²SCAN+rVV10": 1.31, "PBEsol": 1.25, "HSE06": 1.25, "DD-PBE0": 1.26}, "r²SCAN": {"lowest_site": {"film's_bonds_changed": {"broken": {"Sc–O": 16}, "made": {"Sc–O": 14}}, "neighbours_Å": "O 2.09, O 2.10, O 2.16, O 2.44, Sc 2.61", "guest's_Bader_charge_e": 0.26, "cell's_moment_μB": 1.0, "guest's_Hirshfeld_moment_μB": 0.27, "highest_filled_level": {"over_the_film's_valence_edge_eV": 3.19, "share_on_the_guest": 0.34}, "film's_strain_energy_eV": 0.86, "atoms_within_3.6_Å_of_the_guest_xyz": "O 1.71 1.19 -0.15; O -1.41 -0.18 1.55; O 1.04 -1.27 -1.41; O 1.36 -1.02 1.75; Sc -1.92 1.33 -1.16; O -1.06 2.47 0.57; Sc 1.41 -2.35 0.27; Sc 0.07 0.17 2.84; Sc -0.77 -1.38 -2.49; Sc 0.68 2.85 -0.55; Sc 2.76 -0.15 -1.42; Sc -2.61 -1.60 0.84; O -0.30 2.24 -2.24; O -2.21 -2.11 -1.19; O -0.46 -3.24 0.49; O 1.38 1.70 2.75; O -3.50 0.37 -0.40"}, "highest_top": {"distance_from_the_lowest_site_Å": 3.6, "film's_bonds_changed_since_then": {"broken": {"Sc–O": 5}, "made": {"Sc–O": 7}}, "neighbours_Å": "O 2.00, O 2.06, O 2.19, O 2.51, Sc 2.65", "guest's_Bader_charge_e": 0.65, "cell's_moment_μB": 1.0, "film's_strain_energy_eV": 2.25, "atoms_within_3.6_Å_of_the_guest_xyz": "O 1.83 0.52 0.61; O -1.34 0.83 1.33; O -0.23 1.25 -1.78; O -1.76 -1.57 -0.86; Sc -0.47 -0.69 2.51; Sc 1.76 1.53 -1.26; Sc -1.65 -0.14 -2.39; O 0.45 -2.40 1.66; Sc -1.64 2.48 -0.41; Sc -2.95 -0.41 0.58; O 2.74 -0.12 -1.67; O -2.94 0.92 -1.00; O -2.17 -1.84 1.80; O 0.86 -2.03 -2.59; O -0.10 3.42 0.42; Sc -1.15 -3.30 0.64"}, "hops": [{"top_eV": 1.21, "neighbours_at_the_top_Å": "O 1.87, O 1.93, O 2.08, Sc 2.44, Sc 2.46", "next_site_eV": 0.19, "neighbours_there_Å": "O 1.88, O 1.90, O 2.18", "guest_moves_Å": 3.9, "film's_largest_move_Å": 0.5}, {"top_eV": 1.31, "neighbours_at_the_top_Å": "O 2.00, O 2.06, O 2.19, O 2.51, Sc 2.65", "next_site_eV": 0.68, "neighbours_there_Å": "O 1.89, O 1.90, O 2.06, O 2.55", "guest_moves_Å": 3.7, "film's_largest_move_Å": 0.8, "lesser_sites_passed": 1}, {"top_eV": 1.05, "neighbours_at_the_top_Å": "O 1.93, O 1.97, O 2.37, O 2.40, O 2.50, Sc 2.62", "next_site_eV": 0.59, "neighbours_there_Å": "O 1.94, O 1.99, O 2.08, O 2.31, O 2.56", "guest_moves_Å": 3.0, "film's_largest_move_Å": 0.8, "lesser_sites_passed": 2}, {"top_eV": 0.87, "neighbours_at_the_top_Å": "O 1.85, O 1.97, O 2.44, Sc 2.45, O 2.49, O 2.56", "next_site_eV": 0.0, "neighbours_there_Å": "O 2.09, O 2.10, O 2.16, O 2.44, Sc 2.61", "guest_moves_Å": 4.0, "film's_largest_move_Å": 0.6, "lesser_sites_passed": 1}], "film's_bonds_changed_at_the_end": "none", "lasting_change_in_the_film_eV": 0.0}}, "cell 2": {"search": "342 pulls and 20 bands met 65 sites and 22 converged saddles, in 7,310 force calls, of which the last 3,711 gained little or nothing.", "barrier_eV": {"r²SCAN": 1.35, "r²SCAN+rVV10": 1.35, "PBEsol": 1.3, "HSE06": 1.34, "DD-PBE0": 1.34}, "r²SCAN": {"lowest_site": {"film's_bonds_changed": "none", "neighbours_Å": "O 1.84, O 1.90, O 2.25", "guest's_Bader_charge_e": 0.33, "cell's_moment_μB": 1.0, "guest's_Hirshfeld_moment_μB": 0.2, "film's_strain_energy_eV": 0.98, "atoms_within_3.6_Å_of_the_guest_xyz": "O -0.06 0.09 -1.84; O -0.66 0.07 1.78; O 2.06 -0.05 0.92; Sc -2.02 -1.34 0.98; Sc 0.97 1.36 2.04; Sc -0.79 -1.92 -1.81; O -0.09 2.66 0.91; Sc -1.92 1.05 -1.96; Sc 2.15 -1.96 0.50; O 0.83 -2.80 -0.90; O -3.07 -0.38 -0.56; Sc 1.18 1.58 -2.59; O 2.87 0.68 -1.76; O -2.70 2.31 -0.57"}, "highest_top": {"distance_from_the_lowest_site_Å": 2.6, "film's_bonds_changed_since_then": "none", "neighbours_Å": "O 1.90, O 1.91, O 2.13, Sc 2.56, O 2.56, Sc 2.58", "guest's_Bader_charge_e": 0.59, "cell's_moment_μB": 1.0, "guest's_Hirshfeld_moment_μB": 0.05, "film's_strain_energy_eV": 1.49, "atoms_within_3.6_Å_of_the_guest_xyz": "O -1.34 1.28 -0.40; O 0.29 -1.89 -0.11; O 1.48 1.03 -1.13; Sc -0.99 -1.73 1.61; O 0.35 -0.54 2.48; Sc 1.60 -0.80 -1.87; Sc 0.27 2.58 -0.26; Sc -2.61 -0.17 -1.20; O -2.08 0.48 2.13; O -2.56 -1.57 0.33; O 1.71 2.59 1.29; Sc -0.70 -2.91 -1.69; Sc -2.45 2.18 1.13; O 0.20 -1.63 -3.13; O 2.97 -1.78 -0.72"}, "hops": [{"top_eV": 1.35, "neighbours_at_the_top_Å": "O 1.90, O 1.91, O 2.13, Sc 2.56, O 2.56, Sc 2.58", "next_site_eV": 0.78, "neighbours_there_Å": "O 1.93, O 1.95, O 2.27, O 2.36", "guest_moves_Å": 3.7, "film's_largest_move_Å": 0.3, "lesser_sites_passed": 1}, {"top_eV": 1.03, "top_is": "the highest point of a pull or a band, as no saddle converged", "neighbours_at_the_top_Å": "O 1.84, O 1.87", "next_site_eV": 0.82, "neighbours_there_Å": "O 1.91, O 1.99, Sc 2.58", "guest_moves_Å": 1.0, "film's_largest_move_Å": 0.4, "lesser_sites_passed": 2}, {"top_eV": 1.12, "neighbours_at_the_top_Å": "O 1.86, O 1.99, O 2.22, Sc 2.62, Sc 2.80", "next_site_eV": 0.61, "neighbours_there_Å": "O 1.96, O 2.05, O 2.34, O 2.47, Sc 2.63, Sc 2.67, Sc 2.87", "guest_moves_Å": 3.4, "film's_largest_move_Å": 0.3, "lesser_sites_passed": 1}, {"top_eV": 1.16, "neighbours_at_the_top_Å": "O 1.95, O 2.24, Sc 2.51, Sc 2.61, Sc 2.74", "next_site_eV": 0.73, "neighbours_there_Å": "O 1.91, O 1.98, Sc 2.53, Sc 2.60", "guest_moves_Å": 2.1, "film's_largest_move_Å": 0.2}, {"top_eV": 1.05, "neighbours_at_the_top_Å": "O 1.88, O 1.96, O 2.03, Sc 2.49, O 2.56", "next_site_eV": 0.0, "neighbours_there_Å": "O 1.84, O 1.90, O 2.25", "guest_moves_Å": 3.2, "film's_largest_move_Å": 0.4}], "film's_bonds_changed_at_the_end": "none", "lasting_change_in_the_film_eV": 0.0}}}, "doubts": ["Some of these results are doubtful; see the notes after them."], "notes_on_the_results": {"doubts": ["At the highest top in cell 1, in r²SCAN, r²SCAN+rVV10, PBEsol, HSE06 and DD-PBE0, an electron lies in the film, away from the guest.", "At the lowest site in cell 2, in r²SCAN, r²SCAN+rVV10, PBEsol, HSE06 and DD-PBE0, much of the spin lies in the film, away from the guest.", "At the highest top in cell 2, in r²SCAN, r²SCAN+rVV10, PBEsol, HSE06 and DD-PBE0, an electron lies in the film, away from the guest."]}, "run_times": ["further relaxations at one charge, in r²SCAN at the searches' cutoff, in our DFT code, 2 runs (106 atoms): 1,258 to 1,513 s each on 16 vCPUs (AMD EPYC 9755, Intel Xeon).", "a stretch of the search for hops, in r²SCAN at the searches' cutoff, in our DFT code, 2 runs (106 atoms): 1,459 to 1,713 s each on one H100.", "single points in r²SCAN, with the search for lower states, in our DFT code, 7 runs (105 to 106 atoms): 185 to 737 s each on 8 vCPUs (AMD EPYC, Intel Xeon).", "single points in r²SCAN, then r²SCAN+rVV10, then PBEsol, with the search for lower states, in our DFT code, 6 runs (106 atoms): 259 to 657 s each on 8 vCPUs (AMD EPYC, Intel Xeon).", "single points in HSE06, then DD-PBE0, with the search for lower states, in our DFT code, 6 runs (106 atoms): 758 to 2,413 s each on 16 vCPUs (AMD EPYC, Intel Xeon).", "relaxations of the film with the guest taken out, in r²SCAN at the searches' cutoff, in our DFT code, 2 runs (105 atoms): 152 to 807 s each on 4 vCPUs (AMD EPYC, Intel Xeon)."]}